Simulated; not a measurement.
{"formula": "Cd2BeO3", "space_group": "Cmc2_1", "property": "point defect", "of": {"defect": "V on Cd's site"}, "method": {"name": "r²SCAN supercell at one k-point, searched from several starting structures in PBEsol, relaxed in VASP, given its energies by single points in our DFT code, corrected for its size, and set against HSE06's band edges", "program": "VASP 6.6.1 for the supercells' structures, with our DFT code for their energies, our DFT code for the band edges and the permittivity, and pydefect 0.10.1 for the correction", "known_error": "Twenty-nine levels of Ti to Cu, nearly all in tetrahedral semiconductors, were 0.2 eV from measured ones on average, but both in gaps of over 3.5 eV were 0.8 too high; formation energies were 0.5 eV off for Schottky and Frenkel pairs, nearly all in halides, and a like calculation of neutral oxygen vacancies was 0.8 eV off. All those tests but the oxygen vacancies' had VASP's energies for the supercells, and not our DFT code's. The cells weren't relaxed again in our DFT code, which would usually change the energies only slightly. A capture's relaxation and emission peak are more sensitive to that."}, "notes": ["Charges from +3 to +1 were calculated, in a supercell of 72 atoms whose images lie 9.9 Å apart. There, at one mean-value k-point, away from Γ, VASP relaxed 14 defect structures with PBEsol, and then, with r²SCAN, the best at each charge that the defect held. A relaxation stops, often at its first step in the second functional, once it is predicted to gain under 4 meV more in the first or 8 meV in the second, and that gain is counted. One that runs out of steps may have up to 50 meV left. The size correction (after Kumagai and Oba) uses a static permittivity of 9.6 to 14.1 by axis.", "Where V has a partly filled d or f shell, its levels are less sure, since r²SCAN misplaces such a shell.", "Only the nearest neighbours are listed, so longer bonds may be left out.", "The remaining notes are on the crystal's structure and ground state.", "The gap of an oxide of Zn, Cd, In or tetravalent Sn in r²SCAN is often half the real one."], "caution": "Some of these results are doubtful; see the notes after them.", "structure": {"cell": {"a": 10.066, "b": 5.78, "c": 4.972}, "sites": [["Cd", "8b", 0.1554, 0.186, 0], ["Be", "4a", 0, 0.3484, 0.4795], ["O", "4a", 0, 0.4127, 0.1562], ["O", "8b", 0.1367, 0.1936, 0.5453]], "relaxed_in": "r²SCAN", "starting_structure": "a calculated one from the Alexandria database"}, "values": {"host_band_gap_eV": 2.15, "stable_charges": [3, 2, 1], "further_charges_may_be_stable": true, "transition_levels": [{"charges": "+3/+2", "above_valence_band_eV": 1.31, "below_conduction_band_eV": 0.83, "kind": "electron localised at the defect"}, {"charges": "+2/+1", "above_valence_band_eV": null, "below_conduction_band_eV": null}], "formation_energy_with_fermi_level_at_valence_band_top_eV": {"+3": -5.35, "+2": -4.04, "+1": null}, "formation_energy_with_fermi_level_in_mid_gap_eV": -2.13, "growth_for_these_energies": {"favours_the_defect": "most", "chemical_potentials_from_elements_at_0_K_eV": {"V": -3.16, "Cd": 0.0}, "in_equilibrium_with": ["the phases into which the crystal would decompose, in its place", "elemental Cd", "solid CdO from the Materials Project", "solid Cd₉V₄O₁₉ from the Materials Project"]}, "unpaired_electrons": {"+3": 0, "+2": 1}, "capture_of_a_carrier": {"charge_before": 2, "captures": "hole", "zero_phonon_line_eV": 1.31, "relaxation_energy_eV": 0.88, "mean_phonon_energy_meV": 71, "huang_rhys_factor": 12.3, "classical_barrier_to_nonradiative_capture_eV": 0.05, "emission_peak_if_radiative_eV": null, "emission_width_at_300_K_eV": null}}, "ground_state": {"method": "r²SCAN", "program": "our DFT code", "energy_above_hull_meV_per_atom": 82, "magnetic_order": "none"}, "notes_on_the_results": {"notes": ["Aligned by the mean electrostatic potential, HSE06's valence-band top lies 0.73 eV below r²SCAN's, and its conduction-band bottom 0.23 eV above r²SCAN's, whose gap is 1.19 eV with the supercell's settings. Unless it is said below, a deep level stays put while those edges move, so its depth changes by that edge's shift.", "The formation energies and levels are from single points in our DFT code with r²SCAN, at the same k-point, on the structures that VASP relaxed: the perfect cell's and the defect's at a charge of +3, and also as the trapped electron distorts it. The elements' energies are our DFT code's too, as the chemical potentials are. The structures, the spins, the orbitals that decide which states count, the band masses and the relaxation that follows a capture are VASP's. So are r²SCAN's own gap and band edges above.", "At the level (+3/+2) the electron is localised on a single V (one with 4 O neighbours). Its energy is taken from the orbital that it fills, in the distorted cell with that orbital empty, since r²SCAN would spread it out, and moves with the conduction-band bottom from r²SCAN to HSE06. The level (+2/+1) isn't given: a further electron may well be held like the one before it, but this method can't show how deeply. It isn't known whether the defect can turn negative.", "At a charge of +3, it has 4 O at 1.73 to 1.76 Å, where Cd had 4 O at 2.18 to 2.27 Å. At a charge of +2 the defect has the localised electron. 79% of its orbital is on one V. The V's 4 bonds to O, of 1.73 to 1.76 Å, lengthen by between 0.05 and 0.10 Å.", "These energies put the crystal 82 meV per atom above its competing phases of other formulas, so it is taken as level with them, which narrows the chemical potentials' range or fixes them.", "At a charge of +2 the defect can capture a hole from the valence-band top, which frees 1.31 eV. The atoms then move, by 3.2 amu^½ Å in mass-weighted distance, and give 0.88 eV to phonons, so the emission peaks at 0.43 eV. Of that relaxation, 0.32 eV is the correction for the cell's size, mostly for the ions' polarisation beyond it. The motion and its forces are only those within the cell. By the forces that set off that motion, the phonons' mean energy is 71 meV, and so the Huang–Rhys factor is 12. That makes the band 0.59 eV wide at half its height in the cold, and 0.63 eV at 300 K. The two states' parabolas cross 0.05 eV up, which is the classical barrier to capture without light. Any error in HSE06's gap passes into these energies. Stiff modes rule the phonons' mean energy, so the Huang–Rhys factor is a lower bound. This isn't the light of a transition within V's own d or f shells, which wasn't calculated. By these energies so much of what the capture frees goes to phonons that it would hardly give light, so its peak and width are only for information. In our tests in GaN, this method's emission peaks were 0.15 to 0.9 eV too low.", "Whether a charge more negative than +1 is stable isn't known, since that turns on an energy that this method can't give.", "These numbers aren't settled, and are only for information. With the Fermi level at the valence-band top, the formation energy came out at −2.01 eV or less at a charge of +1 and 0.11 eV or less at 0. A bound isn't a run's energy, but that of the next charge with a weakly bound carrier added.", "O₂ is taken as no richer than at 1000 K and 1 bar, and all else is at 0 K. With the Fermi level less than 2.02 eV above the valence-band top its energy is below zero, so it would form until it had pushed the Fermi level back. No growth is in equilibrium with so unstable a crystal. Its own atoms' chemical potentials are on average 0.08 eV higher than those that are used, and one element's may be many times that, which would shift the formation energies, but not the levels."]}, "run_times": {"this_property": ["Our DFT code, r²SCAN single point (12 atoms, 72 k-points): 12 s on 4 vCPUs (Intel Xeon Platinum 8259CL).", "Our DFT code, HSE06 single point with band energies (12 atoms, 150 k-points, bands at 3 k-points): 47 s on 16 vCPUs (AMD EPYC).", "Our DFT code, r²SCAN single point with band energies (12 atoms, 150 k-points, bands at 4 k-points): 7 s on 4 vCPUs (AMD EPYC 9R45).", "Our DFT code, r²SCAN DFPT Γ-point phonons, permittivity and Born charges with their ground state (12 atoms, 160 k-points, further k-points of its own for the field's response): 1.7 min on 16 vCPUs (AMD EPYC).", "pydefect, finite-size charge corrections, 19 runs: 2 to 5 s each on 4 vCPUs, summing to 56 s.", "Our DFT code, r²SCAN single point, 3 runs (72 atoms, 1 k-point): from 21 s to 55 s (charged cell) on 4 vCPUs (Intel Xeon), summing to 2.1 min.", "Our DFT code, r²SCAN single point with band energies (12 atoms, 150 k-points, bands at 16 k-points): 44 s on 4 vCPUs (Intel Xeon).", "Its runs, timed or not, include those on the perfect crystal, and any on an element, but not those behind its hull of competing phases."]}}